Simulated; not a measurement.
{"property": "adsorption energy", "adsorbate": "glycol", "adsorbate_name": "ethylene glycol", "adsorbate_formula": "C2H6O2", "surface": "α-cristobalite SiO₂(101) with 4.9 single silanols per nm²", "series": ["Adsorption of glycol on the metals, nitrides and oxides that meet in selective deposition, changing the surface"], "definition": "The energy of the slab with one adsorbate, less those of the relaxed clean slab and the free adsorbate, so that a negative one means binding. It has no zero-point, thermal or spin–orbit term.", "method": "Plane-wave PAW DFT, with a dipole correction and Gaussian smearing of 0.01 eV, extrapolated to none. r²SCAN+rVV10 relaxed the slabs at a cutoff of 570 eV with the Γ point. rev-vdW-DF2, RPBE-D3, HSE06-D3 and ωB97M-V are self-consistent single points on those structures, at 510 eV (570 for ωB97M-V). D3 is the dftd3 library's, with zero damping for RPBE and Becke–Johnson damping for HSE06. The free adsorbate is in a box, at Γ, relaxed from a conformer that the learned potential OrbMol chose. The DFT code's cutoffs are the middle of a smooth edge, and its single points have its search for lower electronic states. The slab's runs have no spin, and that with the adsorbate was tested for a magnetic state.", "slab": "The slab was cut from the bulk crystal, with two sheets of tetrahedra. Its lowest layers are held at the bulk's places, and their cut bonds are capped with H. Its top was annealed with the learned potential PET-MAD-S 1.6, and r²SCAN+rVV10 then chose among several forms. Its cell has 64 O, 32 Si and 16 H, and one adsorbate on one side, which is 0.61 per nm².", "search": "The learned potential PET-MAD with D3 and another learned potential proposed poses from 240 starts and 48 further moves. DFT took a few steps in 10 trials, and went on to relax 3. The search was for the whole molecule, and didn't look for its reactions, whose products may lie much lower. Starts were put in contact, so a barrier may lie between the gas and a structure here.", "known_errors": "Against 14 measured energies of small molecules on hydroxylated silica, r²SCAN+rVV10 failed our check. It missed them by 0.51 eV on average (95% of their mean), mostly binding too strongly, and changes between like cases by 0.30 eV (326%). The other methods' errors in the energies were 83% in rev-vdW-DF2, 78% in RPBE-D3, 101% in HSE06-D3 and 93% in ωB97M-V. All but one of those cases set a powder against the best site of a small patch of glass, which has deep hollows and strained Si. They leave out additions across a Si–O bond, by a rule made after the first results. On quartz, the one crystal, r²SCAN+rVV10's error was 5%. In 76 adsorptions of molecules on silicon and, less often, its oxide and nitride, mostly weak ones, the mean differences from our values corrected to CCSD(T) were 8% (0.05 eV) for r²SCAN+rVV10, 10% for rev-vdW-DF2, 12% for ωB97M-V, 15% for RPBE-D3 and 17% for HSE06-D3. In 70 random cases, two searches that were at least as thorough as this one differed by over 0.05 eV in five (by up to 1.2 eV, or about 50%), and in a sixth only one of them found a minimum with the molecule whole. So a lower structure is missed in a few per cent or more. In 25 cases, 1.3 to 2 times the area moved the energy by 0.02 eV on average (1%), and 0.19 at most. In 27 cases on nine crystalline faces, a slab half as thick again moved it by 0.01 eV on average (1%) and 0.08 at most, but on rutile TiO₂(110) the thickness moved it by up to 0.3 eV (12%).", "adsorption_energy_eV": {"r²SCAN+rVV10": -1.07, "rev-vdW-DF2": -1.0, "RPBE-D3": -0.82, "HSE06-D3": -1.04, "ωB97M-V": -0.97}, "agreement": "The 5 functionals agree on the sign. They span 0.25 eV, or 23% of r²SCAN+rVV10's value.", "log10_of_the_desorption_rate_per_s": {"about": "Only an estimate, which takes the binding energy for the barrier. Its prefactor of 1e16 per second is assumed, and could be off by two or three powers of ten. Each 0.1 eV of error in the energy is about another, and r²SCAN+rVV10 mostly binds too strongly, so the true rate is probably higher, and may lie outside the range. A reaction may come first.", "150 °C": {"r²SCAN+rVV10": 3, "range_over_the_functionals": [3, 6]}, "300 °C": {"r²SCAN+rVV10": 7, "range_over_the_functionals": [7, 9]}}, "in_r²SCAN+rVV10": {"geometry": {"about": "A bond here is a distance within 0.4 Å of the sum of two covalent radii, or 0.3 Å with H.", "binding": "No atom of it is within bonding distance of the surface. It donates 2 hydrogen bonds and accepts 3 hydrogen bonds.", "hydrogen_bonds_ang": [{"surface O–H···O": 1.62}, {"surface O–H···O": 1.68}, {"adsorbate O–H···O": 1.75}, {"adsorbate O–H···O": 1.98}, {"surface O–H···O": 2.07}], "height_of_its_lowest_O_over_the_outermost_O_ang": 1.16, "its_most_changed_bonds_free_and_adsorbed_ang": {"C–O": [[1.416, 1.438], [1.429, 1.431]], "O–H": [[0.963, 0.982], [0.959, 0.969]]}, "largest_move_in_the_slab_but_for_H_ang": {"O": 0.53}, "shortest_distance_to_its_periodic_images_ang": 9.27}, "parts_of_the_energy_eV": {"straining_the_slab": 0.4, "straining_the_adsorbate": 0.08, "joining_the_two_in_those_shapes": -1.55}, "rVV10's_term_within_the_whole_eV": -0.19, "bader_charges_e": {"net_on_the_adsorbate's_atoms": 0.05, "at_its_closest_bonds_before_and_after": {"adsorbate H (which had bonds to 1 O)": [0.57, 0.63], "surface O (which had bonds to 1 H and 1 Si)": [-1.45, -1.5], "surface H (which had bonds to 1 O)": [0.62, 0.67], "adsorbate O (which had bonds to 1 C and 1 H)": [-1.13, -1.17]}}, "dipole_of_the_free_adsorbate_debye": 2.46, "shift_of_the_vacuum_level_on_adsorption_eV": -0.47, "other_relaxed_structures": [{"binding": "No atom of it is within bonding distance of the surface. It donates 2 hydrogen bonds and accepts 3 hydrogen bonds.", "energy_from_the_same_zero_eV": -1.02}], "structure": {"about": "In Å, from the slab's nearest atom, with z along the outward normal.", "cell_ang": [[12.857, 0.0, 0.0], [-2.052, 12.692, 0.0], [0.0, 0.0, 29.0]], "adsorbate": ["O -2.08 1.50 0.71", "C -2.03 0.67 1.89", "C -1.98 -0.81 1.58", "O -0.73 -1.11 0.93", "H -1.18 1.49 0.32", "H -2.94 0.88 2.46", "H -1.17 0.96 2.49", "H -2.82 -1.10 0.94", "H -2.04 -1.36 2.52", "H -0.76 -1.95 0.46"], "nearest_atoms_of_the_slab": ["H 0.00 0.00 0.00", "H -3.09 0.72 -0.38", "O 0.32 0.88 -0.33", "O 0.39 -2.99 -0.78", "H -3.09 3.16 -0.01", "O -3.76 0.20 -0.87", "H 1.30 -2.87 -0.45", "O -0.93 2.13 -2.27", "Si 0.44 1.35 -1.87", "O -3.69 3.79 -0.44", "O -2.67 -1.78 -2.33", "Si 0.26 -3.57 -2.30", "Si -3.55 -0.42 -2.34", "O -1.28 -3.93 -2.59", "O 1.68 2.38 -1.88", "Si -2.11 2.07 -3.37"]}}, "orbital_levels_from_the_vacuum_eV": {"about": "A thin slab's edges differ from a thick crystal's, and may be those of either face. An empty level within 1.2 eV of the vacuum is left out.", "r²SCAN+rVV10": {"clean_slab_over_the_whole_zone": {"highest_filled": -8.31, "lowest_empty": -1.59}, "free_adsorbate": {"highest_filled": -6.49}, "with_the_adsorbate_on_the_mesh": {"highest_filled": -7.32, "shares_of_those_on_the_adsorbate": [0.84]}}, "HSE06": {"clean_slab_over_the_whole_zone": {"highest_filled": -9.17, "lowest_empty": -1.4}, "free_adsorbate": {"highest_filled": -7.43}, "with_the_adsorbate_on_the_mesh": {"highest_filled": -8.21, "shares_of_those_on_the_adsorbate": [0.84]}}}, "runs_below": "They are those on the slab with its adsorbate, and any that ran out of memory. The references' had like inputs, and are left out with their warnings. The first steps were stopped after six on purpose, which the DFT code can call a failure.", "run_times": ["relaxations with a learned potential, and not DFT (122 atoms): 42 s on one shared H100.", "search for poses with the learned potential PET-MAD-S 1.6.0 and D3 (122 atoms): 1,668 s on 16 vCPUs (AMD EPYC).", "r²SCAN+rVV10 first steps from several poses in the DFT code, 3 runs (122 atoms): 237 to 416 s each on 8 vCPUs (AMD EPYC, Intel Xeon).", "r²SCAN+rVV10 relaxation, 3 runs (122 atoms): 62 to 145 s each on 8 vCPUs (AMD EPYC, Intel Xeon).", "r²SCAN+rVV10 single point, 2 runs (122 atoms): 94 to 153 s each on 8 vCPUs (AMD EPYC).", "rev-vdW-DF2 and RPBE single points (122 atoms): 51 s on 8 vCPUs (AMD EPYC).", "HSE06 single point (122 atoms): 12 s on one H200.", "ωB97M-V single point (122 atoms): 17 s on one H200."]}